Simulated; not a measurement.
{"formula": "VOF3", "space_group": "P2_1/c", "property": "point defect", "of": {"defect": "Sm on V's site"}, "method": {"name": "r²SCAN+rVV10 supercell at one k-point, searched from several starting structures in PBEsol, corrected for its size, and set against HSE06's band edges, with the 4f electrons of Sm held in the core, as many as Sm³⁺ has", "program": "VASP 6.6.1, with our DFT code for the band edges and the permittivity, and pydefect 0.10.1 for the correction", "known_error": "This sort of defect wasn't checked systematically, but donors' levels deeper than 0.1 eV were 0.4 eV from measured ones on average, and anion vacancies' 0.6 eV; any level at which the 4f shell of Sm gains or loses an electron is missing, and so is any charge that needs one; formation energies were 0.5 eV off for Schottky and Frenkel pairs, nearly all in halides, and a like calculation of neutral oxygen vacancies was 0.8 eV off."}, "notes": ["Charges from +4 to −2 were calculated, in a supercell of 80 atoms whose images lie 10.7 Å apart. There, at one mean-value k-point, away from Γ, VASP relaxed 22 defect structures with PBEsol, and then, with r²SCAN+rVV10, the best at each charge that the defect held. A relaxation stops, often at its first step in the second functional, once it is predicted to gain under 4 meV more in the first or 8 meV in the second, and that gain is counted. One that runs out of steps may have up to 50 meV left. The size correction (after Kumagai and Oba) uses a static permittivity of 3.7 to 6.4 by axis.", "The remaining notes are on the crystal's structure and ground state.", "In our tests on thirteen oxides of pentavalent V, the gap in r²SCAN was from 13% narrower than the measured one to 30% wider, and more often wider."], "caution": "Some of these results are doubtful; see the notes after them.", "values": {"stable_charges": null, "transition_levels": null}, "structure": {"cell": {"a": 5.483, "b": 4.991, "c": 9.255, "beta": 91.19}, "sites": [["V", "4e", 0.1746, 0.0836, 0.3758], ["O", "4e", 0.3029, 0.1664, 0.9406], ["F", "4e", 0.0478, 0.2066, 0.2102], ["F", "4e", 0.1537, 0.6365, 0.0458], ["F", "4e", 0.4105, 0.6105, 0.8146]], "relaxed_in": "r²SCAN+rVV10", "starting_structure": "a measured one from the Crystallography Open Database"}, "ground_state": {"method": "r²SCAN+rVV10", "program": "our DFT code", "energy_above_hull_meV_per_atom": 0, "magnetic_order": "none"}, "notes_on_the_results": {"notes": ["The band edges are HSE06's, by our DFT code, 5.4 eV apart. Aligned by the mean electrostatic potential, HSE06's valence-band top lies 0.89 eV below r²SCAN+rVV10's, and its conduction-band bottom 0.77 eV above r²SCAN+rVV10's, whose gap is 3.74 eV with the supercell's settings. Unless it is said below, a deep level stays put while those edges move, so its depth changes by that edge's shift.", "The defect's levels aren't settled, since at a charge of +4, +2, +1, 0 and −2 a run didn't finish or didn't settle, and at a charge of +3 the whole cell rearranged.", "The study goes on without counting those runs of the defect, so none of the numbers below is settled. That leaves no calculated state at a charge of +3 and −2, though one there may be stable. It may lie far lower, so any formation energy below may be far too high, and any charge beyond those that were calculated is a guess. As the Fermi level rises through the gap, the defect's charge goes from +4 to +2, then +1, then 0. (+4/+2) isn't settled: at a charge of +3, a state that holds its electron may be missing. Whatever that state's energy, the charges +4 and +2 cross 0.28 eV above the valence-band top and 5.12 eV below the conduction-band bottom. The charge of +2 may not be stable at all, since the state at a charge of +3 may lie lower. (+2/+1) lies 0.74 eV above the valence-band top and 4.66 eV below the conduction-band bottom. (+1/0) lies 2.82 eV above the valence-band top and 2.58 eV below the conduction-band bottom.", "At a charge of 0, it has 4 F at 2.06 to 2.38 Å and 1 O at 2.46 Å, where V had 1 O at 1.55 Å and 4 F at 1.72 to 1.97 Å, and lies 0.7 Å off the site, and one O atom has moved 1.5 Å away from the defect's site, and two O have formed a bond of 1.27 Å. At a charge of +1, with one unpaired electron and 96% of the atoms' spin on one V and two O, it has 6 F at 2.14 to 2.53 Å, where V had 1 O at 1.55 Å and 5 F at 1.72 to 2.37 Å (of which 1 O is now 3.18 Å away), and lies 0.7 Å off the site, and one O atom has moved 1.7 Å away from the defect's site, and two O have formed a bond of 1.22 Å. At a charge of +2, it has 6 F at 2.14 to 2.50 Å, where V had 1 O at 1.55 Å and 5 F at 1.72 to 2.37 Å (of which 1 O is now 3.46 Å away), and lies 0.7 Å off the site, and one O atom has moved 2.0 Å away from the defect's site, and two O have formed a bond of 1.21 Å. At a charge of +4, it has 5 F at 2.11 to 2.46 Å, where V had 1 O at 1.55 Å and 5 F at 1.72 to 2.37 Å (of which 1 O is now 3.39 Å away and 1 F is now 2.59 Å away), and lies 0.5 Å off the site, and one O atom has moved 2.1 Å away from the defect's site, and two O have formed a bond of 1.21 Å.", "Formation energy, not settled: 4.04 eV with the Fermi level in mid-gap (0.03 eV at the valence-band top and 4.16 eV at the conduction-band bottom), with chemical potentials, counted from the elements at 0 K, of −11.41 eV for Sm and −6.64 eV for V, in equilibrium with solid SmF₃ from the Materials Project, solid VF₄ and solid VOF₂ from our own calculations. By these energies the crystal can't form from F₂ and O₂ at 1000 K and 1 bar (−1.09 eV for F and −1.10 eV for O), so the growth that needs the least of those gases is taken, whether or not it is the best. The competing phases have Sm only as trivalent, so a real phase with another valence could raise the defect's least cost.", "At a charge of 0 the defect can capture a hole from the valence-band top, which frees 2.82 eV. Its luminescence isn't settled, since its levels aren't, so these numbers are only for information. The atoms then move, by 9.2 amu^½ Å in mass-weighted distance, and give 1.28 eV to phonons, so the emission peaks at 1.54 eV. Of that relaxation, 0.11 eV is the correction for the cell's size, mostly for the ions' polarisation beyond it. The motion and its forces are only those within the cell. By the forces that set off that motion, the phonons' mean energy is 53 meV, and so the Huang–Rhys factor is 24. That makes the band 0.61 eV wide at half its height in the cold, and 0.70 eV at 300 K. The two states' parabolas cross 0.46 eV up, which is the classical barrier to capture without light. Any error in HSE06's gap passes into these energies.", "At a charge of +4, +3, +2, +1, 0 and −2 at least one starting structure didn't settle, or rearranged the whole cell, and is left out. The 4f electrons of Sm are held in the core, so any band edge, level or trapping that they would bring is left out.", "These further numbers aren't settled. A state at a charge of +3 isn't counted, since the whole cell rearranged. If it is counted, then by r²SCAN+rVV10's own states, at +4, +3, +2, +1 and 0, (+4/+3) lies 1.29 eV inside the valence band, and (+3/+1) lies 1.30 eV above the valence-band top.", "This Sm has no valence electron left to give once the defect's charge is −2, so at 0, +2 and +4 the further holes are on the host's atoms. Only the nearest neighbours are listed, so longer bonds may be left out."]}, "run_times": {"this_property": ["Our DFT code, r²SCAN single point (20 atoms, 36 k-points): 10 s on 4 vCPUs (AMD EPYC).", "Our DFT code, r²SCAN single point (20 atoms, 150 k-points): 8 s on 16 vCPUs (AMD EPYC).", "Our DFT code, r²SCAN single point with band energies, 2 runs (20 atoms, 36 k-points): 7 s (bands at 46 k-points) and 9 s (bands at 93 k-points) on 16 vCPUs (AMD EPYC).", "Our DFT code, r²SCAN single point with band energies (20 atoms, 72 k-points, bands at 4 k-points): 16 s on 4 vCPUs (AMD EPYC).", "Our DFT code, HSE06 single point with band energies (20 atoms, 24 k-points, bands at 5 k-points): 71 s on 16 vCPUs (AMD EPYC).", "Our DFT code, r²SCAN DFPT Γ-point phonons, permittivity and Born charges with their ground state (20 atoms, 36 k-points, further k-points of its own for the field's response): 46 s on 16 vCPUs (AMD EPYC).", "pydefect, finite-size charge corrections, 16 runs: 2 to 3 s each on 4 vCPUs (AMD EPYC), summing to 35 s.", "Its runs, timed or not, include those on the perfect crystal, and any on an element, but not those behind its hull of competing phases."]}}